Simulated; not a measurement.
{"formula": "Ga4As3P", "space_group": "P-43m", "property": "point defect", "of": {"defect": "Mg on Ga's site"}, "method": {"name": "r²SCAN supercell at one k-point, searched from several starting structures in PBEsol, corrected for its size, and set against HSE06's band edges", "program": "VASP 6.6.1, with our DFT code for the band edges and the permittivity, and pydefect 0.10.1 for the correction", "known_error": "Twenty-four acceptors' levels were 0.26 eV from measured ones on average, and mostly too deep; formation energies were 0.5 eV off for Schottky and Frenkel pairs, nearly all in halides, and a like calculation of neutral oxygen vacancies was 0.8 eV off."}, "notes": ["Charges from +1 to −1 were calculated, in a supercell of 48 atoms whose images lie 9.7 Å apart. There, at one mean-value k-point, away from Γ, VASP relaxed eight defect structures with PBEsol, and then, with r²SCAN, the best at each charge that the defect held. A relaxation stops, often at its first step in the second functional, once it is predicted to gain under 4 meV more in the first or 8 meV in the second, and that gain is counted. One that runs out of steps may have up to 50 meV left. The size correction (after Kumagai and Oba) uses a static permittivity of 12.9.", "Only the nearest neighbours are listed, so longer bonds may be left out.", "The remaining notes are on the crystal's structure and ground state.", "The gap in r²SCAN is typically 20 to 30% too narrow, by our tests."], "caution": "Some of these results are doubtful; see the notes after them.", "values": {"host_band_gap_eV": 1.67, "stable_charges": [0, -1], "transition_levels": [{"charges": "0/-1", "above_valence_band_eV": 0.04, "below_conduction_band_eV": 1.63, "kind": "shallow acceptor"}], "formation_energy_with_fermi_level_at_valence_band_top_eV": {"0": 1.13, "-1": 1.16}, "formation_energy_with_fermi_level_in_mid_gap_eV": 0.33, "growth_for_these_energies": {"favours_the_defect": "most", "chemical_potentials_from_elements_at_0_K_eV": {"Mg": -1.28, "Ga": -0.85}, "in_equilibrium_with": ["the phases into which the crystal would decompose, in its place", "solid GaP from the Materials Project", "solid Mg₃As₂ from the Materials Project", "solid MgAs₄ from the Materials Project"]}}, "structure": {"cell": {"a": 5.611}, "sites": [["Ga", "4e", 0.2457, 0.2457, 0.2457], ["As", "3c", 0, 0.5, 0.5], ["P", "1a", 0, 0, 0]], "relaxed_in": "r²SCAN", "starting_structure": "an ordered model of a disordered alloy, made by putting other elements into a structure from the Materials Project or the Crystallography Open Database and relaxing it with the learned potential PET-OMat"}, "ground_state": {"method": "r²SCAN", "program": "our DFT code", "energy_above_hull_meV_per_atom": 5, "magnetic_order": "none"}, "notes_on_the_results": {"notes": ["Aligned by the mean electrostatic potential, HSE06's valence-band top lies 0.18 eV below r²SCAN's, and its conduction-band bottom 0.23 eV above r²SCAN's, whose gap is 1.26 eV with the supercell's settings. Unless it is said below, a deep level stays put while those edges move, so its depth changes by that edge's shift.", "The level (0/−1) is shallow: no deeper state of its hole was found by a search that began in PBEsol, and a hydrogen-like model with a calculated band mass of 0.45 free-electron masses binds it by roughly 0.037 eV.", "At a charge of −1, it has 1 P at 2.47 Å and 3 As at 2.52 Å, where Ga had 1 P at 2.39 Å and 3 As at 2.44 Å.", "These energies put the crystal 5 meV per atom above its competing phases of other formulas, which is within the functional's error, so it is taken as level with them, which narrows the chemical potentials' range or fixes them.", "With the Fermi level at the valence-band top, the formation energy is 5.69 eV at a charge of +1. By these runs that charge is never stable, and in a larger cell the defect may not keep it.", "With the Fermi level less than 0.51 eV below the conduction-band bottom its energy is below zero, so it would form until it had pushed the Fermi level back."]}, "run_times": {"this_property": ["Our DFT code, r²SCAN single point (8 atoms, 54 k-points): 6 s on 4 vCPUs (AMD EPYC).", "Our DFT code, HSE06 single point with band energies (8 atoms, 5×5×5 k-mesh, bands at 2 k-points): 35 s on 16 vCPUs (AMD EPYC).", "Our DFT code, r²SCAN single point with band energies (8 atoms, 5×5×5 k-mesh, bands at 4 k-points): 7 s on 4 vCPUs (AMD EPYC).", "Our DFT code, r²SCAN DFPT Γ-point phonons, permittivity and Born charges with their ground state (8 atoms, 128 k-points, 432-point k-mesh for the density and further k-points of its own for the field's response): 66 s on 16 vCPUs (AMD EPYC).", "pydefect, finite-size charge corrections, 7 runs: 2 s each on 4 vCPUs, summing to 14 s.", "Its runs, timed or not, include those on the perfect crystal, and any on an element, but not those behind its hull of competing phases."]}}